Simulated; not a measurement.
{"formula": "Na4ThSe4", "space_group": "C2/m", "property": "relaxed structure and formation energy", "method": {"name": "r²SCAN+rVV10", "program": "our DFT code"}, "notes": ["A learned potential took the relaxation's first steps, and DFT finished it. No distortion of lower symmetry was looked for, except any that an order of spins or orbitals brings, so the crystal may be unstable against one.", "The values with spin–orbit coupling rest on a further run, with no atom moved. All the others leave it out. In our tests on ThN and ThTe, the coupling raised the formation energy by 0.01 eV per atom in our DFT code, but by 0.06 and 0.03 in VASP.", "The hull is built from a list of measured and predicted phases of these elements, in the same method. Most of those were relaxed by a learned potential and then loosely by DFT, which in a few left the potential's cell as it was.", "In our tests the cohesive energies of Th to Cm missed by up to 1 eV per atom.", "A label such as Na1 counts that element's sites, in the structure's order.", "The formation energy is relative to bcc Na, fcc Th and trigonal Se.", "Our list of phases has no other structure of this formula, so none was compared.", "Thorium has no stable isotope, so this crystal is radioactive.", "The gap in r²SCAN+rVV10 is typically 20 to 30% too narrow, by our tests."], "values": {"formation_energy_eV_per_atom": -1.537, "energy_above_hull_meV_per_atom": 54, "cohesive_energy_eV_per_atom": 3.95, "band_gap_eV": 2.56, "gap_is_direct": true, "least_direct_gap_eV": 2.56, "density_g_per_cm3": 3.99, "volume_Å3_per_atom": 29.57, "magnetic_order": "none", "formation_energy_with_spin_orbit_eV_per_atom": -1.536, "band_gap_with_spin_orbit_eV": 2.53, "least_direct_gap_with_spin_orbit_eV": 2.53, "dimensions_of_bonding": 3, "is_polar": false, "nearest_neighbours_Å": {"Na–Se": 2.85, "Th–Se": 2.88}, "neighbours": {"Na1": "5 Se (2 at 2.92, 1 at 2.95 and 2 at 3.07 Å) [NaSe₅ square pyramid]", "Na2": "4 Se (1 at 2.85, 2 at 2.86 and 1 at 2.87 Å) [NaSe₄, with angles of 93, 98, 105 and 153°]", "Th": "6 Se (2 at 2.88 and 4 at 2.96 Å) [ThSe₆ octahedron, angles 86 to 94°]", "Se1": "5 Na (1 at 2.85, 2 at 2.86 and 2 at 2.92 Å) and 1 Th at 2.88 Å", "Se2": "4 Na (1 at 2.87, 1 at 2.95 and 2 at 3.07 Å) and 2 Th at 2.96 Å"}, "shortest_distances_of_other_pairs_Å": {"Na–Na": 3.48}, "lowest_mixture_of_other_formulas": [{"formula": "Na2ThSe3", "space_group": "C2/m", "share_of_atoms": 0.667, "formation_energy_eV_per_atom": -1.76, "structure_is_from": "Alexandria"}, {"formula": "Na2Se", "space_group": "Fm-3m", "share_of_atoms": 0.333, "formation_energy_eV_per_atom": -1.253, "structure_is_from": "the Materials Project"}], "energy_above_that_mixture_meV_per_atom": 54}, "structure": {"cell": {"a": 14.109, "b": 4.314, "c": 10.35, "beta": 122.34}, "sites": [["Na", "4i", 0.2032, 0, 0.8191], ["Na", "4i", 0.3616, 0, 0.6103], ["Th", "2a", 0, 0, 0], ["Se", "4i", 0.2143, 0, 0.2854], ["Se", "4i", 0.4203, 0, 0.1142]], "relaxed_in": "r²SCAN+rVV10", "before_relaxation": {"source": "a calculated one from the Alexandria database", "space_group": "C2/m", "cell": {"a": 14.41, "b": 4.352, "c": 10.464, "beta": 122.48}, "sites": [["Na", "4i", 0.2056, 0, 0.8228], ["Na", "4i", 0.36, 0, 0.6106], ["Th", "2a", 0, 0, 0], ["Se", "4i", 0.2133, 0, 0.2829], ["Se", "4i", 0.4232, 0, 0.1148]]}}, "notes_on_the_results": {"notes": ["Through its 5 Se, Na1 shares edges with 5 Na and 3 Th, and corners with 7 Na (Na–Se–Na 102 to 178°) and 2 Th. Through its 4 Se, Na2 shares edges with 3 Na and 2 Th, and corners with 9 Na (Na–Se–Na 98 to 178°) and 1 Th. Through its 6 Se, Th shares edges with 10 Na and 2 Th, and corners with 6 Na.", "No moments survive from a start with parallel spins.", "The band gap is direct, at the zone-boundary point k = (1, 0, −0.5). Here k is in the reciprocal axes of the conventional cell."], "on_the_method": {"known_error": "On compounds with a large volume per atom in our tests, it missed measured formation enthalpies by 0.06 eV per atom and volumes by 1.7% on average. Its competing phases and elements may have used any of our builds. Put on one zero, their energies agreed within 0.13 meV per atom in nine of ten, but about one magnetic run in fifty ended in another state."}}, "run_times": {"relaxation_and_ground_state": ["Our DFT code, r²SCAN+rVV10 single point, 3 runs (9 atoms): from 9 s (24 k-points) to 22 s (144 k-points) on 4 vCPUs (Intel Xeon), summing to 47 s.", "Our DFT code, r²SCAN+rVV10 relaxation (9 atoms, 36 k-points, 5 steps): 10 s on 16 vCPUs (Intel Xeon).", "Our DFT code, r²SCAN+rVV10 single point with band energies (9 atoms, 48 k-points, bands at 87 k-points): 4 s on 16 vCPUs (AMD EPYC).", "Our DFT code, r²SCAN+rVV10 single point with band energies, 2 runs (9 atoms, 48 k-points): 14 s (bands at 22 k-points) and 16 s (bands at 11 k-points) on 4 vCPUs (Intel Xeon).", "Our DFT code, r²SCAN+rVV10+SOC single point with band energies (9 atoms, 24 k-points, bands at 9 k-points): 17 s on 16 vCPUs (Intel Xeon).", "Together these used 13 vCPU-minutes."]}}